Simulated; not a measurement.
{"formula": "FeAs2", "space_group": "Pnnm", "property": "point defect", "of": {"defect": "N on As's site"}, "method": {"name": "r²SCAN supercell at one k-point, searched from several starting structures in PBEsol, corrected for its size, and set against HSE06's band edges", "program": "VASP 6.6.1, with our DFT code for the band edges and the permittivity, and pydefect 0.10.1 for the correction"}, "notes": ["Charges from +4 to −2 were calculated, in a supercell of 48 atoms whose images lie 9.8 Å apart. There, at one mean-value k-point, away from Γ, VASP relaxed 31 defect structures with PBEsol, and then, with r²SCAN, the best at each charge that the defect held. A relaxation stops, often at its first step in the second functional, once it is predicted to gain under 4 meV more in the first or 8 meV in the second, and that gain is counted. One that runs out of steps may have up to 50 meV left. The size correction (after Kumagai and Oba) uses a static permittivity of 31 to 42 by axis.", "Each charge's spin was chosen at a k-point that splits degenerate levels, and in PBEsol unless another came close there, so a higher one may be the true one. An electron that might trap itself beside it wasn't sought. Only the nearest neighbours are listed, so longer bonds may be left out."], "caution": "Some of these results are doubtful; see the notes after them.", "values": {"stable_charges": null, "transition_levels": null, "formation_energy_with_fermi_level_at_valence_band_top_eV": null, "formation_energy_with_fermi_level_in_mid_gap_eV": null}, "structure": {"cell": {"a": 5.25, "b": 5.966, "c": 2.873}, "sites": [["Fe", "2a", 0, 0, 0], ["As", "4g", 0.1787, 0.363, 0]], "relaxed_in": "r²SCAN", "starting_structure": "a measured one from the Crystallography Open Database"}, "ground_state": {"method": "r²SCAN", "program": "our DFT code", "energy_above_hull_meV_per_atom": 0, "magnetic_order": "none"}, "notes_on_the_results": {"notes": ["The band edges are HSE06's, by our DFT code, 1.3 eV apart. Aligned by the mean electrostatic potential, HSE06's valence-band top lies 0.37 eV below r²SCAN's, and its conduction-band bottom 0.46 eV above r²SCAN's, whose gap is 0.48 eV with the supercell's settings. Unless it is said below, a deep level stays put while those edges move, so its depth changes by that edge's shift.", "The defect's levels aren't settled, since not every starting structure settled in the search for a distortion that traps a hole there.", "What follows is what came out all the same, and none of it is settled. As the Fermi level rises through the gap, the defect's charge goes from +3 to +2, then +1, then −1. (+3/+2) lies 0.27 eV above the valence-band top and 1.04 eV below the conduction-band bottom. (+2/+1) lies 0.37 eV above the valence-band top and 0.94 eV below the conduction-band bottom. (+1/−1) lies 0.77 eV above the valence-band top and 0.54 eV below the conduction-band bottom. It takes more than one electron at once (negative U), and there the charge 0 lies 0.23 eV higher. At a charge of +3 the hole has a wide orbital made of the band's own states, so that hole's energy is counted from the valence-band top, and moves with it from r²SCAN to HSE06.", "At a charge of −1, with one unpaired electron, it has 2 Fe at 2.00 Å and 3 As at 2.12 to 2.88 Å, where As had 3 Fe at 2.36 Å and 3 As at 2.49 to 2.87 Å (of which 1 Fe is now 2.62 Å away), and lies 0.3 Å off the site. At a charge of +1, with one unpaired electron and 46% of the atoms' spin on five Fe, it has 2 Fe at 1.87 Å and 3 As at 2.14 to 2.95 Å, where As had 3 Fe at 2.36 Å and 3 As at 2.49 to 2.87 Å (of which 1 Fe is now 2.97 Å away), and lies 0.5 Å off the site. At a charge of +2, with two unpaired electrons, it has 2 Fe at 1.88 Å and 3 As at 2.12 to 2.93 Å, where As had 3 Fe at 2.36 Å and 3 As at 2.49 to 2.87 Å (of which 1 Fe is now 2.92 Å away), and lies 0.5 Å off the site. At a charge of +3, with one unpaired electron and 45% of the atoms' spin on four Fe, it has 3 Fe at 1.89 to 1.93 Å and 2 As at 2.86 to 2.95 Å, where As had 3 Fe at 2.36 Å and 3 As at 2.49 to 2.87 Å (of which 1 As is now 3.20 Å away), and lies 0.5 Å off the site.", "Formation energy, not settled: 3.25 eV with the Fermi level in mid-gap (1.96 eV at the valence-band top and 2.84 eV at the conduction-band bottom), under the conditions of growth that favour the defect most, with chemical potentials, counted from the elements at 0 K, of −1.03 eV for N and −0.19 eV for As, in equilibrium with N₂ gas at 1000 K and 1 bar and solid FeAs from the Materials Project.", "At a charge of 0 the defect can capture an electron from the conduction-band bottom, which frees 0.77 eV. Its luminescence isn't settled, since its levels aren't, so these numbers are only for information. The atoms then move, by 0.8 amu^½ Å in mass-weighted distance, and give 0.30 eV to phonons, so the emission peaks at 0.47 eV. Of that relaxation, 0.05 eV is the correction for the cell's size, mostly for the ions' polarisation beyond it. The motion and its forces are only those within the cell. By the forces that set off that motion, the phonons' mean energy is 16 meV, and so the Huang–Rhys factor is 19. That makes the band 0.16 eV wide at half its height in the cold, and 0.30 eV at 300 K. The two states' parabolas cross 0.18 eV up, which is the classical barrier to capture without light. Any error in HSE06's gap passes into these energies. This capture is at the level (0/−1), 0.54 eV above the valence-band top and 0.77 eV below the conduction-band bottom. That isn't among the levels above, since the state at a charge of 0 misses being stable by 0.23 eV where it comes nearest. In that state, it has 2 Fe at 2.02 Å and 3 As at 2.12 to 2.87 Å, where As had 3 Fe at 2.36 Å and 3 As at 2.49 to 2.87 Å (of which 1 Fe is now 2.63 Å away), and lies 0.3 Å off the site.", "The spin isn't settled, since with five unpaired electrons the charge of +1 lies only about 0.04 eV higher than with one; and with three unpaired electrons the charge of −1 lies only about 0.09 eV higher than with one. This method has missed carriers that trap themselves on low-spin Co in its oxides, so it may miss one on Fe here, and a level near a band edge may in truth be deeper. That near the valence-band top, and at so high a charge, (+3/+2) may not lie in the gap at all, given the error of the correction for the cell's size. Not every starting structure settled in the search for a distortion that traps a hole at a charge of 0, so a lower state at a charge of +1 may have been missed.", "The remaining notes are on the crystal's structure and ground state.", "At its size, the gap in r²SCAN is typically 20 to 40% too narrow, by our tests, and can be under half the real one."], "on_the_method": {"known_error": "This sort of defect wasn't checked systematically, but donors' levels deeper than 0.1 eV were 0.4 eV from measured ones on average, and anion vacancies' 0.6 eV; formation energies were 0.5 eV off for Schottky and Frenkel pairs, nearly all in halides, and a like calculation of neutral oxygen vacancies was 0.8 eV off."}}, "run_times": {"this_property": ["Our DFT code, r²SCAN single point (6 atoms, 108 k-points): 5 s on 4 vCPUs (AMD EPYC).", "Our DFT code, HSE06 single point with band energies (6 atoms, 250 k-points, bands at 5 k-points): 1.9 min on 16 vCPUs (AMD EPYC).", "Our DFT code, r²SCAN single point with band energies (6 atoms, 250 k-points, bands at 4 k-points): 8 s on 4 vCPUs (AMD EPYC).", "Our DFT code, r²SCAN DFPT Γ-point phonons, permittivity and Born charges with their ground state (6 atoms, 440 k-points, further k-points of its own for the field's response): 33 s on 16 vCPUs (AMD EPYC).", "pydefect, finite-size charge corrections, 40 runs: 2 to 3 s each on 4 vCPUs, summing to 90 s.", "Its runs, timed or not, include those on the perfect crystal, and any on an element, but not those behind its hull of competing phases."]}}